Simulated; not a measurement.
{"formula": "CaLa2Cu2Al7", "space_group": "R-3m", "property": "orbital make-up of the electronic states", "method": {"name": "r²SCAN, with Löwdin's projections of the states", "program": "our DFT code", "known_error": "In our tests on 61 crystals, our DFT code and VASP agreed within 0.05 eV on a centre and 1 point on a share nine times in ten, but another choice of orbitals often changes a share by 10 to 60% of itself, and typically moves a centre by 0.1 eV, or by 0.3 for an early metal's d and 0.7 for a metal's p."}, "notes": ["Our DFT code projects the states on free atoms' orbitals, made orthogonal by Löwdin's method, and our own script averages over energy, so counts and shares are approximate.", "A shell's centre is the mean energy of the middle 80% of its filled states, over all its element's atoms, and its marks are the means around their 10% and 90% points. Its count includes its share of the bonds, so a formally empty shell has one too.", "Energies are from the Fermi level, and states are counted down to −12 eV, or −17 for La 5d and Al 3p. A shell may have gaps between its marks, so its centre is a mean and needn't be a level. Weight in a distant band can pull a mark far out, and the centre too.", "Densities of states are of both spins, and are converged to about 5%, except beside narrow peaks and in dips. Those at the Fermi level are averaged over about 0.1 eV, so beside a steep edge they take in its tail.", "The rest of the states lies in shells that aren't named, such as most elements' outer s, or in no orbital, as between the atoms. Most metals' empty p shells aren't projected on, so their neighbours' counts and shares take in part of that weight.", "The empty d shell of Ca is projected on for the shares, and not for the counts.", "The d shells of Ca and La are wide enough to take in part of the neighbours' states, so their weight in the filled states and at the Fermi level can be too high.", "The f shell of La is empty in the free atom, so its count is mixed in from other states, and its weight in the filled states and at the Fermi level depends much on the projection."], "structure": {"cell": {"a": 5.618, "c": 25.997}, "sites": [["Ca", "3a", 0, 0, 0], ["La", "6c", 0, 0, 0.1432], ["Cu", "6c", 0, 0, 0.3354], ["Al", "3b", 0, 0, 0.5], ["Al", "18h", 0.1642, 0.8358, 0.2579]], "relaxed_in": "r²SCAN", "starting_structure": "a calculated one from the Open Quantum Materials Database"}, "values": {"filled_shells": {"La 5d": {"electrons_per_atom": 2.5, "centre_eV": -2.0, "lower_mark_eV": -5.6, "upper_mark_eV": -0.3}, "La 4f": {"electrons_per_atom": 0.2, "centre_eV": -1.28, "lower_mark_eV": -3.9, "upper_mark_eV": -0.2}, "Cu 3d": {"electrons_per_atom": 9.7, "centre_eV": -3.57, "lower_mark_eV": -4.3, "upper_mark_eV": -2.6}, "Al 3p": {"electrons_per_atom": 2.3, "centre_eV": -2.92, "lower_mark_eV": -7.0, "upper_mark_eV": -0.6}}, "states_at_the_fermi_level_per_eV_per_atom": 0.4, "mean_states_per_eV_per_atom_in_ranges_from_the_fermi_level": {"−1.5 to 0 eV": 0.51, "−0.3 to 0 eV": 0.42, "0 to 0.3 eV": 0.35, "0 to 1.5 eV": 0.44}, "shares_at_the_fermi_level_percent": {"Al 3p": 42, "La 5d": 32, "Ca 3d": 6, "La 4f": 3, "Cu 3d": 3, "the rest": 14}, "states_at_the_fermi_level_per_eV_per_atom_of_its_element": {"Ca 3d": 0.31, "La 5d": 0.76, "La 4f": 0.082, "Cu 3d": 0.067, "Al 3p": 0.29}}, "ground_state": {"method": "r²SCAN", "program": "our DFT code", "energy_above_hull_meV_per_atom": 32, "magnetic_order": "none"}, "notes_on_the_results": {"notes": ["Within 1.5 eV of the Fermi level the density of states, per eV and atom and averaged over about 0.1 eV, is highest (0.74) at +1.35 eV. Within 1.5 eV of the Fermi level it is lowest (0.25) at +0.35 eV."]}, "run_times": {"this_property": ["Our DFT code, r²SCAN single point with density of states, 2 runs (12 atoms, 8×8×8 k-mesh, 14×14×14 k-mesh for the density of states): 28 to 29 s each on 16 vCPUs (AMD EPYC).", "Of these, the runs added for the analysis of the shells (methods run: r²SCAN) used 7.5 vCPU-minutes.", "Of these, the runs added for the analysis of the Fermi level (methods run: r²SCAN) used 7.7 vCPU-minutes.", "A calculation may also rest on runs that weren't added for it."]}}